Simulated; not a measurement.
{"formula": "Sr2NiHfO6", "space_group": "Fm-3m", "property": "band gap", "method": {"name": "HSE06, without phonons or spin–orbit coupling, but for the values that name the coupling", "program": "dft", "known_error": "In our tests on eight compounds of Cr, Fe, Co or Ni without moments, HSE06's gap was always wider than the measured one, by 0.5 to 2.3 eV, about as much as it lay above plain r²SCAN's."}, "notes": ["If this gap lies between the filled and the empty d levels of Ni, HSE06 may overstate it, since in pyrite it sets such levels over 1 eV farther apart than GW does (Zhang and Jiang, 2021, Front. Chem. 9, 747972)."], "values": {"band_gap_eV": 2.31, "gap_type": "direct", "valence_top_at": "Γ", "conduction_bottom_at": "Γ", "least_direct_gap_eV": 2.31, "band_gap_with_spin_orbit_eV": 2.31}, "structure": {"cell": {"a": 7.821}, "sites": [["Sr", "8c", 0.25, 0.25, 0.25], ["Ni", "4a", 0, 0, 0], ["Hf", "4b", 0.5, 0.5, 0.5], ["O", "24e", 0.2388, 0, 0]], "relaxed_in": "r²SCAN+U (U = 2.4 eV on Ni)", "starting_structure": "a calculated one from the Alexandria database"}, "ground_state": {"method": "r²SCAN+U", "program": "dft", "energy_above_hull_meV_per_atom": 64, "band_gap_eV": 1.12, "band_gap_with_spin_orbit_eV": 1.11, "magnetic_order": "none"}, "notes_on_the_results": {"notes": ["The conduction bands are as low at X, to within 0.01 eV.", "Spin–orbit coupling doesn't change the gap in r²SCAN on this structure, and so is taken not to change HSE06's."]}, "run_times": {"this_property": ["HSE06 single point with band energies (10 atoms, 5×5×5 k-mesh, bands at 2 k-points): 9 s on 16 vCPUs (AMD EPYC).", "r²SCAN single point, 2 runs (10 atoms): 6 s (4×4×4 k-mesh) and 9 s (7×7×7 k-mesh) on 4 vCPUs (Intel Xeon).", "r²SCAN single point with band energies, 2 runs (10 atoms, 4×4×4 k-mesh): 7 s (bands at 6 k-points) and 14 s (bands at 33 k-points) on 4 vCPUs (Intel Xeon).", "r²SCAN+SOC single point with band energies (10 atoms, 4×4×4 k-mesh, with a search for the band edges over many further k-points): 5 s on 16 vCPUs (AMD EPYC).", "Together these used 6.1 vCPU-minutes.", "Of these, the runs added for a hybrid functional (methods run: HSE06) used 2.4 vCPU-minutes.", "Of these, the runs added for a study of the band edges with spin–orbit coupling (methods run: r²SCAN, r²SCAN+SOC) used 3.7 vCPU-minutes.", "A calculation may also rest on runs that weren't added for it."]}}